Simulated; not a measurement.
{"formula": "Ag2Al2SeS3", "space_group": "C2", "property": "second-order optical susceptibility", "method": {"name": "r²SCAN perturbation theory to third order, for the electrons at low frequency with the ions held", "program": "The DFT code for the response for the crystal's structure, with our own scripts for the figures over directions", "known_error": "In our tests on 17 crystals with gaps over 1.5 eV in r²SCAN, a main entry was typically 15% from the one measured with infrared light and at worst 3 times it, in NaNO₂, and small entries were far rougher."}, "notes": ["The response has local fields but no excitons, and keeps r²SCAN's own gap, which is about 2.3 eV on its k-mesh, though a mesh can miss the band edges.", "d is half of χ⁽²⁾, in Voigt's notation with x along a, y along b and z normal to both. Symmetry, and Kleinman's at low frequency, gives the entries that aren't listed, and all change sign in the inverted crystal.", "A powder's d is Kurtz and Perry's root mean square over orientations, which ignores phase matching. The largest d is a size, without its sign.", "The remaining notes are on the crystal's structure and ground state.", "r²SCAN puts Cu's and Ag's filled d levels too high, so such a compound's gap is typically 0.6 to 1.1 eV too narrow, and can close."], "structure": {"cell": {"a": 11.923, "b": 5.751, "c": 5.847, "beta": 118.53}, "sites": [["Ag", "4c", 0.1339, 0, 0.871], ["Al", "4c", 0.127, 0.5177, 0.3822], ["Se", "2a", 0, 0.2957, 0], ["S", "2b", 0, 0.7198, 0.5], ["S", "4c", 0.2508, 0.267, 0.7026]], "relaxed_in": "r²SCAN", "starting_structure": "a calculated one from the Open Quantum Materials Database"}, "values": {"powder_d_pm_per_V": 4.73, "largest_d_with_pump_and_harmonic_polarised_alike_pm_per_V": 7.73, "light_polarised_for_that_d": "at θ = 42° from z and φ = 63° from x", "d_pm_per_V": {"d23": -4.95, "d14": -3.75, "d16": 2.72, "d22": -1.25}, "refractive_indices_for_light_polarised": {"at θ = 71° from z and φ = 0° from x": 2.293, "along b": 2.357, "at θ = 19° from z and φ = 180° from x": 2.377}, "miller_ratio_pm_per_V": 0.052}, "ground_state": {"method": "r²SCAN", "program": "dft", "energy_above_hull_meV_per_atom": 3, "magnetic_order": "none"}, "notes_on_the_results": {"notes": ["Miller's ratio is the powder's d over the cube of the mean linear susceptibility. The run bounds its own numerical error at 0.01 pm/V in an entry of d, which leaves out the errors of the cutoff and the PAW data.", "The structure was relaxed with older ones."]}, "run_times": {"this_property": ["r²SCAN DFPT Raman tensors and χ⁽²⁾ with their ground state (8 atoms, 4×4×4 k-mesh, further k-points of its own for the field's response): 3.4 min on 16 vCPUs (Intel Xeon)."]}}